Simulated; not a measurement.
{"formula": "CaCu2O4", "space_group": "Pmna", "property": "lattice thermal conductivity", "of": {"temperature_K": 300}, "method": {"name": "the phonons' Boltzmann equation with three-phonon, four-phonon and isotope scattering, and wave-like tunnelling between branches, on forces from r²SCAN", "program": "The DFT code, phono3py 4.13 and FourPhonon 1.3, with our own scripts for the force constants", "known_error": "In our test of r²SCAN near 300 K on 44 crystals that are bonded in three dimensions, it lay typically 13% above single crystals' measured values and 50% above polycrystals', and one in ten was off by a factor of 2."}, "notes": ["The crystal is taken as perfectly ordered, and any mixing of its elements on one kind of site, as in a solid solution, would usually lower the conductivity, and greatly if their masses differ widely.", "The conductivity is a mean over directions, for the perfect lattice as it is at 0 K, whether or not that survives to this temperature.", "The force constants were fitted to the forces in 100 randomly displaced supercells, with Born charges found by perturbation theory with r²SCAN.", "The strongest bonds set the cubic forces' share, which says little of a loosely held atom.", "The carriers' medians are weighted by the heat that each mode carries, and that of the free path needn't be the product of the other two. These medians follow whichever modes still carry the heat, so more scattering can raise them.", "The carriers' speed along a direction is only its part that way, and the figures that name no direction are of the mean.", "Branches are counted from the lowest at each wavevector.", "The phonons' mesh has 585 wavevectors, and a listed mode's share of the heat is that of all its equivalent wavevectors together. The modes nearest Γ also stand for the longer waves that the mesh misses, so their shares, and those of the lowest frequencies, depend on the mesh.", "Tunnelling between branches is in the conductivity, and is left out of the shares of the heat and of the medians.", "An element's sites are numbered in the order in which the structure lists them.", "Wavevectors q are in the reciprocal axes of the conventional cell.", "The remaining notes are on the crystal's structure and ground state.", "In our tests on oxides and fluorides of Cu or Ag that is beyond divalent, the gap in r²SCAN was typically 45 to 65% narrower than HSE06's, which may itself be too wide."], "structure": {"cell": {"a": 5.255, "b": 3.939, "c": 8.232}, "sites": [["Ca", "2a", 0, 0, 0], ["Cu", "4h", 0, 0.3242, 0.3596], ["O", "4f", 0.2681, 0.5, 0], ["O", "4g", 0.25, 0.0998, 0.25]], "relaxed_in": "r²SCAN", "starting_structure": "a calculated one from the Alexandria database"}, "values": {"conductivity_W_per_m_K": 8.9, "conductivity_by_axis_W_per_m_K": {"a": 13, "b": 4.6, "c": 9.2}, "isotopically_pure_conductivity_W_per_m_K": 9.1, "conductivity_in_100_nm_grains_W_per_m_K": 6.2, "conductivity_by_axis_within_one_100_nm_grain_W_per_m_K": {"a": 9.0, "b": 2.9, "c": 6.8}, "frequency_below_which_heat_is_carried_in_100_nm_grains_cm-1": {"50%": 96, "90%": 259}, "percent_of_heat_by_the_lowest_three_branches_in_100_nm_grains": 58, "lattice_thermal_diffusivity_mm2_per_s": 3.5, "isochoric_heat_capacity_MJ_per_m3_K": 2.57, "heat_carriers": {"median_free_path_nm": 27, "median_speed_km_per_s": 3.1, "median_lifetime_ps": 9.2, "percent_of_heat_capacity_that_carries_half_the_heat": 1.6}, "heat_carriers_along_the_best_direction": {"median_speed_km_per_s": 2.3, "median_lifetime_ps": 9.2, "percent_of_heat_capacity_that_carries_half_the_heat": 1.0}, "heat_carriers_along_the_worst_direction": {"median_speed_km_per_s": 2.2, "median_lifetime_ps": 14, "percent_of_heat_capacity_that_carries_half_the_heat": 0.37}, "frequency_below_which_heat_is_carried_cm-1": {"50%": 76, "90%": 203}, "percent_of_heat_by_frequency_cm-1": {"0 to 50": 23, "50 to 100": 39, "100 to 150": 19, "150 to 200": 7, "200 to 250": 3, "250 to 300": 2, "300 to 350": 1, "over 350": 4}, "percent_of_heat_by_branch": {"1": 21, "2": 24, "3": 23, "4": 6, "5": 6, "6": 3, "7 to 42": 17}, "modes_that_carry_the_most_heat": [{"branch": 3, "at": "q = (1/9, 0, 0)", "equivalent_wavevectors": 2, "frequency_cm-1": 55, "speed_km_per_s": 7.7, "lifetime_ps": 39, "percent_of_heat": 4.0}, {"branch": 3, "at": "q = (1/9, 1/13, 0)", "equivalent_wavevectors": 4, "frequency_cm-1": 59, "speed_km_per_s": 7.2, "lifetime_ps": 22, "percent_of_heat": 3.2}, {"branch": 2, "at": "q = (1/9, 1/13, 1/5)", "equivalent_wavevectors": 8, "frequency_cm-1": 50, "speed_km_per_s": 3.9, "lifetime_ps": 32, "percent_of_heat": 2.6}, {"branch": 3, "at": "q = (1/9, 1/13, 1/5)", "equivalent_wavevectors": 8, "frequency_cm-1": 72, "speed_km_per_s": 5.7, "lifetime_ps": 9.3, "percent_of_heat": 1.6}, {"branch": 3, "at": "q = (1/9, 0, 1/5)", "equivalent_wavevectors": 4, "frequency_cm-1": 66, "speed_km_per_s": 6.5, "lifetime_ps": 12, "percent_of_heat": 1.5}, {"branch": 2, "at": "q = (1/9, 2/13, 1/5)", "equivalent_wavevectors": 8, "frequency_cm-1": 59, "speed_km_per_s": 4.1, "lifetime_ps": 19, "percent_of_heat": 1.5}, {"branch": 1, "at": "q = (1/9, 1/13, 0)", "equivalent_wavevectors": 4, "frequency_cm-1": 29, "speed_km_per_s": 3.2, "lifetime_ps": 47, "percent_of_heat": 1.4}, {"branch": 3, "at": "q = (0, 1/13, 0)", "equivalent_wavevectors": 2, "frequency_cm-1": 28, "speed_km_per_s": 4.2, "lifetime_ps": 52, "percent_of_heat": 1.4}], "heat_capacity_weighted_anharmonic_linewidth_percent_of_frequency": 1.4, "cubic_forces_at_classical_thermal_displacements_percent_of_harmonic": 16, "four_phonon_percent_of_heat_carrying_phonons_scattering": 4, "tunnelling_percent_of_conductivity": 3}, "ground_state": {"method": "r²SCAN", "program": "dft", "energy_above_hull_meV_per_atom": 47, "magnetic_order": "none"}, "notes_on_the_results": {"notes": ["The conductivity would be 4% higher without four-phonon scattering, and unchanged in the relaxation-time approximation.", "Our own correction for the longest sound waves, which phono3py's mesh samples poorly, gives 11% of the conductivity.", "The grains' walls are taken to scatter every phonon. The conductivity in grains includes 0.28 W/(m K) of tunnelling, which was calculated again with the walls' scattering added to the modes' widths. The values by axis within one grain include tunnelling.", "Tunnelling isn't calculated again for the mean values without four-phonon scattering and with one isotope of each element, but is held at 0.27 W/(m K).", "By the fitted force constants, the lowest optical mode at Γ is 106 cm⁻¹, moving the atoms mostly along b, with 40% of its kinetic energy on Ca, 36% on Cu and 23% on O (21% on O1); and the lowest mode of the waves that double the cell, at q = (0, 1/2, 1/2), is 61 cm⁻¹, with 61% of its kinetic energy on Cu and 30% on O (20% on O2 and 10% on O1). A mode can be low because its atoms are heavy, so these shares needn't show which atom is held most loosely.", "A separate calculation of its harmonic spectrum, by frozen waves, found no imaginary mode at its own wavevectors.", "The remaining notes are on the crystal's structure and ground state.", "The crystal lies 47 meV per atom above another structure of this formula, one from the Materials Project in space group I4_1/a."]}, "run_times": {"this_property": ["Drawing of randomly displaced supercells: 2 s on 4 vCPUs (AMD EPYC).", "r²SCAN single point, 90 runs: from 6 s (56 atoms, 2×2×2 k-mesh) to 41 s (70 atoms, 3×3×3 k-mesh) on 16 vCPUs (AMD EPYC), summing to 22 min.", "r²SCAN single point, 14 runs (42 atoms, 12 k-points): 27 to 32 s each on 4 vCPUs (AMD EPYC), summing to 7.0 min.", "r²SCAN DFPT permittivity and Born charges with their ground state (14 atoms, 120 k-points, further k-points of its own for the field's response): 15 s on 16 vCPUs (AMD EPYC).", "phono3py and FourPhonon, phonon Boltzmann transport with three-phonon scattering and randomly sampled four-phonon processes, after a fit of force constants to given forces (14 atoms, 585 three-phonon q-points): 3.9 min on 16 vCPUs (AMD EPYC).", "Together these used 7.4 vCPU-hours."]}}